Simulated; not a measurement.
{"formula": "Tl6SeS2", "space_group": "P31m", "property": "refractive index and optical absorption", "method": {"name": "r²SCAN+rVV10 by independent particles, moved to HSE06's gap, without excitons, local fields, phonons or spin–orbit coupling", "program": "dft", "known_error": "In our tests on 54 crystals with direct gaps over 1.2 eV, it missed the refractive index measured below the gap by 3% on average, while Abbe numbers were about a quarter too high, and absorption near the edge was often only half the measured."}, "notes": ["Local fields would lower the index and the absorption most for light polarised perpendicular to its layers. In our tests on four layered semiconductors, that index less the one within the layers was 0.2 to 0.6 too high, so a large birefringence may be half the real one, and a small one many times too small or of the wrong sign.", "The onsets share the error of HSE06's gap. In our tests on 56 compounds of Tl, Pb or Bi, HSE06 without spin–orbit coupling missed the measured gap by 0.5 eV on average, and was usually too wide.", "The remaining notes are on the crystal's structure and ground state.", "The gap in r²SCAN+rVV10 is typically 20 to 30% too narrow, by our tests.", "With spin–orbit coupling a gap in r²SCAN+rVV10 is usually too narrow, so it needn't be nearer the real one than the gap without."], "caution": "Some of these results are doubtful; see the notes after them.", "values": {"refractive_index_at_long_wavelengths": 3.51, "electronic_permittivity": 12.3, "refractive_index_at_589_nm": 4.58, "refractive_index_at_589_nm_by_polarisation": {"across c": 4.32, "along c": 5.07}, "birefringence_at_long_wavelengths": 0.128, "birefringence_at_589_nm": 0.751, "abbe_number": null, "onset_of_direct_absorption_at_1_per_μm_eV": 1.59, "onset_above_band_gap_eV": 0.15, "onset_of_direct_absorption_at_10_per_μm_eV": 1.7, "direct_absorption_at_589_nm_per_μm": 25, "efficiency_of_an_ideal_solar_cell_0.5_μm_thick_by_direct_absorption_percent": 27.1}, "structure": {"cell": {"a": 7.103, "c": 6.068}, "sites": [["Tl", "3c", 0.2884, 0, 0], ["Tl", "3c", 0.6056, 0, 0.451], ["Se", "1a", 0, 0, 0.6058], ["S", "2b", "1/3", "2/3", 0.7739]], "relaxed_in": "r²SCAN+rVV10", "starting_structure": "a calculated one, made by putting other elements into a structure from the Materials Project or the Crystallography Open Database and relaxing it with the learned potential PET-OMat"}, "ground_state": {"method": "r²SCAN+rVV10", "program": "dft", "energy_above_hull_meV_per_atom": 0, "magnetic_order": "none"}, "notes_on_the_results": {"notes": ["Every transition is moved up by 0.19 eV, which makes the least direct gap 1.58 eV, as in HSE06. The band gap in HSE06 is 1.45 eV, and without phonons nothing is absorbed between the two.", "The transition across r²SCAN+rVV10's least direct gap, at L, is allowed: its Kane energy 2|p|²/m is 3.10 eV, as a mean over polarisations (0.87 across c and 7.6 along c).", "The polarisations' onsets lie close together: their spread, from where one reaches 1 per μm to where all do, is 0.03 eV.", "Up to 9 eV, the mean ε₂, smoothed by 0.1 eV, has a peak of 20 at 3.4 eV.", "Light of 589 nm lies above the direct gap, so the index there is the real part of a complex one, which we haven't tested and which can change fast with the wavelength. The mean index doesn't rise from 656 nm to 486, where it is 4.31 and 3.90, so it has no Abbe number.", "Sunlight (AM1.5G) offers 31.0 mA/cm² above the band gap of 1.45 eV, of which a film 500 nm thick on a mirror, with no reflection at its front, absorbs 25.7 by direct transitions. With only the radiative loss of a perfect absorber with that gap, a film's efficiency would be 27.1%.", "Spin–orbit coupling, which is left out, narrows the least direct gap by 0.19 eV, and may move the onsets by as much.", "The remaining notes are on the crystal's structure and ground state.", "The crystal's relaxation moved far from the starting structure."]}, "run_times": {"this_property": ["HSE06 single point with band energies (9 atoms, 80 k-points, bands at 6 k-points): 46 s on 16 vCPUs (AMD EPYC).", "r²SCAN+rVV10 single point with independent-particle optics (9 atoms, 80 k-points, 101 bands, k·p interpolation between the k-points): 56 s on 4 vCPUs (Intel Xeon).", "r²SCAN+rVV10 single point with independent-particle optics (9 atoms, 80 k-points, 1 k-point for the optics, 15 empty bands): 20 s on 4 vCPUs (AMD EPYC).", "Together these used 17 vCPU-minutes."]}}